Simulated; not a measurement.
{"formula": "C40H24F4N2O8Ru2", "space_group": "P-1", "property": "relaxed structure and formation energy", "method": {"name": "r²SCAN+rVV10", "program": "dft", "known_error": "On molecular and organic crystals with hydrogen in our tests, none with a Hubbard U, it put 14 formation energies 0.1 eV per atom below their measured enthalpies, and made volumes 5% too small, on average. Its competing phases and elements may have used any of our builds. Put on one zero, their energies agreed within 0.13 meV per atom in nine of ten, but about one magnetic run in fifty ended in another state."}, "notes": ["The hull is built from a list of measured and predicted phases of these elements, in the same method. Most of those were relaxed by a learned potential and then loosely by DFT, which in a few left the potential's cell as it was.", "In our tests the cohesive energies of 22 transition metals missed by 0.4 eV per atom on average, and a compound carries its elements' errors in proportion.", "The states at the Fermi level are averaged over about 0.1 eV.", "The formation energy leaves out zero-point energy, which matters with so much hydrogen.", "An organic compound can lie far above the hull and still keep, since its bonds change only over high barriers.", "The groups are judged by their atoms' distances, and leave out bonds to metals.", "A label such as H1 counts that element's sites, in the structure's order.", "The formation energy is relative to N₂ molecules, H₂ molecules, hcp Ru, graphite, O₂ molecules and F₂ molecules.", "Our list of phases has no other structure of this formula, so none was compared.", "Without a U, r²SCAN+rVV10 can turn an insulating salt or complex with moments into a metal.", "The calculation leaves out spin–orbit coupling, which is strong on Ru, and can change or remove the moments, and with them the order and any gap.", "r²SCAN+rVV10 can give a metal moments that are too large, or that the real one lacks, and can choose the wrong order."], "caution": "Some of these results are doubtful; see the notes after them.", "values": {"formation_energy_eV_per_atom": -0.274, "energy_above_hull_meV_per_atom": 269, "cohesive_energy_eV_per_atom": 5.45, "band_gap_eV": 0.0, "states_at_fermi_level_per_eV_per_atom": 0.09, "unenhanced_sommerfeld_coefficient_mJ_per_K2_per_mol_of_atoms": 0.22, "density_g_per_cm3": 1.64, "volume_Å3_per_atom": 11.85, "magnetic_order": "ferromagnetic", "kind_of_order_is_decided_in_this_method": false, "net_moment_μB_per_formula_unit": 1.0, "covalent_groups_of_non_metals_per_formula_unit": {"C12H8N2": 1, "C7H4FO2": 4}, "dimensions_of_bonding": 1, "is_polar": false, "nearest_neighbours_Å": {"H–C": 1.08, "C–O": 1.27, "C–F": 1.34, "N–C": 1.35, "C–C": 1.37, "Ru–O": 2.04}, "neighbours": {"N": "2 C at 1.35 Å (117° apart) and 1 Ru at 2.37 Å", "H1, H2, H3, H4, H5, H6, H7, H8, H9, H10, H11 and H12": "1 C at 1.08 Å", "Ru": "4 O (1 at 2.04 and 3 at 2.05 Å), 1 Ru at 2.29 Å and 1 N at 2.37 Å", "C1, C3, C5, C6, C8, C9, C11, C12, C13, C15, C16 and C17": "1 H at 1.08 Å and 2 C at 1.37 to 1.42 Å (C–C–C 118 to 121°)", "C2 and C7": "1 N at 1.35 Å and 2 C at 1.42 to 1.44 Å", "C4 and C18": "1 F at 1.34 to 1.35 Å and 2 C at 1.38 to 1.39 Å", "C10 and C19": "3 C at 1.40 to 1.48 Å", "C14 and C20": "2 O at 1.27 Å (123 to 124° apart) and 1 C at 1.47 to 1.48 Å", "O1, O2, O3 and O4": "1 C at 1.27 Å and 1 Ru at 2.04 to 2.05 Å (C–O–Ru 119°)", "F1 and F2": "1 C at 1.34 to 1.35 Å"}, "lowest_mixture_of_other_formulas": [{"formula": "C", "share_of_atoms": 0.494}, {"formula": "H2O", "space_group": "R-3", "share_of_atoms": 0.206, "formation_energy_eV_per_atom": -1.067, "structure_is_from": "the Materials Project"}, {"formula": "NH4HF2", "space_group": "Pmna", "share_of_atoms": 0.15, "formation_energy_eV_per_atom": -1.183, "structure_is_from": "the Materials Project"}, {"formula": "(H3O)F", "space_group": "Pnma", "share_of_atoms": 0.062, "formation_energy_eV_per_atom": -1.363, "structure_is_from": "the Materials Project"}, {"formula": "NH4HCO3", "space_group": "Pccn", "share_of_atoms": 0.062, "formation_energy_eV_per_atom": -0.965, "structure_is_from": "the Materials Project"}, {"formula": "Ru", "share_of_atoms": 0.025}], "energy_above_that_mixture_meV_per_atom": 269}, "structure": {"cell": {"a": 9.792, "b": 10.878, "c": 11.201, "alpha": 66.09, "beta": 66.02, "gamma": 65.06}, "sites": [["N", "2i", 0.1503, 0.4681, 0.0149], ["H", "2i", 0.0134, 0.8497, 0.1312], ["H", "2i", 0.1032, 0.4509, 0.5723], ["H", "2i", 0.1468, 0.9167, 0.8153], ["H", "2i", 0.1374, 0.4818, 0.2468], ["H", "2i", 0.253, 0.0704, 0.6677], ["H", "2i", 0.2632, 0.2247, 0.4299], ["H", "2i", 0.2726, 0.1516, 0.1397], ["H", "2i", 0.295, 0.7458, 0.6155], ["H", "2i", 0.3649, 0.3812, 0.6046], ["H", "2i", 0.3024, 0.906, 0.3781], ["H", "2i", 0.3853, 0.3831, 0.8151], ["H", "2i", 0.4327, 0.9218, 0.0827], ["Ru", "2i", 0.3882, 0.482, 0.0097], ["C", "2i", -0.0203, 0.0428, 0.1653], ["C", "2i", 0.0159, 0.5087, 0.1111], ["C", "2i", 0.0233, 0.512, 0.2335], ["C", "2i", 0.0564, 0.1228, 0.1682], ["C", "2i", 0.1108, 0.451, 0.6662], ["C", "2i", 0.0689, 0.9158, 0.1341], ["C", "2i", 0.1358, 0.4567, 0.9049], ["C", "2i", 0.2596, 0.4119, 0.6841], ["C", "2i", 0.2182, 0.0841, 0.1378], ["C", "2i", 0.2324, 0.8723, 0.1043], ["C", "2i", 0.2717, 0.4133, 0.8009], ["C", "2i", 0.306, 0.9571, 0.1058], ["C", "2i", 0.3513, 0.1104, 0.6043], ["C", "2i", 0.3278, 0.7378, 0.0693], ["C", "2i", 0.3572, 0.1966, 0.4727], ["C", "2i", 0.3926, 0.7875, 0.5531], ["C", "2i", 0.3961, 0.8757, 0.4219], ["C", "2i", 0.4754, 0.075, 0.6539], ["C", "2i", 0.4848, 0.2483, 0.3934], ["C", "2i", 0.4893, 0.3399, 0.2531], ["O", "2i", 0.2578, 0.6652, 0.065], ["O", "2i", 0.3809, 0.3604, 0.2058], ["O", "2i", 0.3998, 0.6061, 0.8134], ["O", "2i", 0.476, 0.7009, 0.0452], ["F", "2i", 0.0315, 0.7567, 0.7968], ["F", "2i", 0.4702, -0.0112, 0.7811]], "relaxed_in": "r²SCAN+rVV10", "before_relaxation": {"source": "a measured one from the Crystallography Open Database", "space_group": "P-1", "cell": {"a": 9.982, "b": 10.991, "c": 11.453, "alpha": 65.87, "beta": 66.14, "gamma": 65.09}, "sites": [["N", "2i", 0.151, 0.457, 0.013], ["H", "2i", 0.0492, 0.8372, 0.1606], ["H", "2i", 0.0661, 0.4258, 0.6104], ["H", "2i", 0.1039, 0.9599, 0.7754], ["H", "2i", 0.1425, 0.4894, 0.2325], ["H", "2i", 0.2424, 0.1002, 0.6268], ["H", "2i", 0.2706, 0.2301, 0.4102], ["H", "2i", 0.2784, 0.1342, 0.1417], ["H", "2i", 0.3152, 0.7607, 0.6099], ["H", "2i", 0.316, 0.3592, 0.6294], ["H", "2i", 0.3415, 0.8906, 0.3933], ["H", "2i", 0.3555, 0.3764, 0.8091], ["H", "2i", 0.4337, 0.9308, 0.076], ["Ru", "2i", 0.388, 0.489, 0.006], ["C", "2i", 0.005, 0.018, 0.194], ["C", "2i", 0.024, 0.505, 0.111], ["C", "2i", 0.042, 0.516, 0.224], ["C", "2i", 0.077, 0.101, 0.189], ["C", "2i", 0.081, 0.433, 0.684], ["C", "2i", 0.096, 0.898, 0.157], ["C", "2i", 0.127, 0.454, 0.904], ["C", "2i", 0.229, 0.394, 0.696], ["C", "2i", 0.231, 0.073, 0.146], ["C", "2i", 0.252, 0.863, 0.114], ["C", "2i", 0.255, 0.403, 0.801], ["C", "2i", 0.325, 0.953, 0.106], ["C", "2i", 0.332, 0.129, 0.579], ["C", "2i", 0.346, 0.731, 0.075], ["C", "2i", 0.349, 0.206, 0.45], ["C", "2i", 0.405, 0.789, 0.562], ["C", "2i", 0.42, 0.866, 0.433], ["C", "2i", 0.446, 0.091, 0.636], ["C", "2i", 0.477, 0.246, 0.381], ["C", "2i", 0.491, 0.331, 0.241], ["O", "2i", 0.274, 0.664, 0.07], ["O", "2i", 0.371, 0.389, 0.205], ["O", "2i", 0.393, 0.63, 0.821], ["O", "2i", 0.488, 0.694, 0.046], ["F", "2i", 0.011, 0.782, 0.773], ["F", "2i", 0.429, 0.01, 0.768]]}}, "measured": ["Measured at 195 K: a = 9.982 Å, b = 10.991 Å, c = 11.453 Å, α = 65.87°, β = 66.14° and γ = 65.09° (Kosaka et al., Chemical Communications (Cambridge, United Kingdom), 2013; COD 7108853). The relaxed volume is 5.0% smaller. In the measured cell, the relaxed fractional coordinates put the farthest atom 0.65 Å from its measured place. One Ru atom's nearest N in the measured crystal lies at 2.50 Å, and in the relaxed one those two lie 2.37 Å apart. One C atom's 2 nearest C in the measured crystal lie at a mean of 1.35 Å, and in the relaxed one the same atoms lie at a mean of 1.38 Å. Either the calculation or the measurement may be at fault, since published coordinates are often much less sure than the cell."], "notes_on_the_results": {"notes": ["DFT reaches this structure both by itself and after a learned potential has taken the relaxation's first steps. No distortion of lower symmetry was looked for, except any that an order of spins or orbitals brings, so the crystal may be unstable against one.", "The formula unit of a net moment is C20H12F2NO4Ru.", "The crystal's relaxation moved far from the starting structure.", "Its volume ends 5% smaller than in the measured structure from which it began. The calculation leaves out thermal and zero-point expansion.", "The strongest bonds, judged by their lengths, form chains, and the shortest contact between those is H–H at 2.11 Å. Between atoms other than H it is C–F at 2.82 Å.", "The magnetic order is undecided, since the lowest states are too close to rank with confidence.", "Any gap is under 0.05 eV. Its Fermi level lies less than 0.1 eV above a gap of about 0.6 eV, with 1 electron between them for every 80 atoms, and about 1.0 eV below a gap of about 0.4 eV, with 4 holes between them for every 80 atoms."]}, "run_times": {"relaxation_and_ground_state": ["The learned potential PET-MAD, first guess at the structure, which DFT may not use (80 atoms): 72 s on 4 vCPUs (AMD EPYC).", "r²SCAN+rVV10 single point, 22 runs: from 14 s (80 atoms, 3×3×3 k-mesh, light settings) to 2.2 min (160 atoms, 18 k-points, spin-polarised, light settings) on 16 vCPUs, summing to 17 min.", "r²SCAN+rVV10 relaxation, 8 runs (spin-polarised): from 98 s (80 atoms, 3×3×3 k-mesh, 10 steps) to 6.5 min (160 atoms, 24 k-points, 9 steps) on 16 vCPUs (AMD EPYC), summing to 36 min.", "r²SCAN+rVV10 single point (80 atoms, 3×3×3 k-mesh, spin-polarised, light settings): 5.7 min on 16 vCPUs (AMD EPYC).", "r²SCAN+rVV10 single point with band energies, 2 runs (80 atoms, 144 k-points, spin-polarised): 3.5 min (bands at 59 k-points) and 5.7 min (bands at 154 k-points) on 16 vCPUs (AMD EPYC).", "Together these used 18 vCPU-hours."]}}